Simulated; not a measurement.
{"formula": "Ti5VFe4", "space_group": "P4/mmm", "property": "magnetic ground state among collinear orders", "method": {"name": "r²SCAN", "program": "dft", "known_error": "On metals of V to Ni other than oxides and halides in our tests, it told rightly whether a magnet has a net moment or is an antiferromagnet in 82 of 96, made strong magnets' net moments 14% too large on average, and gave moments to 13 of 22 that have no magnetic order. Its competing phases and elements may have used any of our builds. Put on one zero, their energies agreed within 0.13 meV per atom in nine of ten, but about one magnetic run in fifty ended in another state."}, "notes": ["The moments are spins alone, and a site's is that within a sphere whose radius is about 0.4 of its atom's shortest bond.", "A label such as Fe1 counts that element's sites, in the structure's order.", "r²SCAN puts the magnetic metals Cr, Fe and Co too low in energy beside many of their compounds, so one that has been made can seem unstable, most of all where that element is among its competing phases.", "Plain r²SCAN's moments in the antiferromagnetic metals that we tested were about right where the measured ones are large, but 1 to 2 μB too high where those are about 2 μB or less. Plain r²SCAN also gives moments, small or large, to many metals that have no magnetic order."], "caution": "Some of these results are doubtful; see the notes after them.", "values": {"magnetic_order": "antiferromagnetic", "kind_of_order_is_decided_in_this_method": true, "net_moment_μB_per_formula_unit": 0.0, "site_moments_μB": {"V": [1.81, -1.81], "Fe1": [0.03, -0.03], "Fe2": [0.05, -0.05]}, "list_of_orders": [{"order": "spins opposed in all of the V–V pairs at 2.94 Å and none at 15.21 Å", "energy_meV_per_magnetic_atom": -165}, {"order": "the ground state's order (spins opposed in all of the V–V pairs at 2.94 Å and all at 15.21 Å)", "energy_meV_per_magnetic_atom": -164}, {"order": "no moments", "energy_meV_per_magnetic_atom": 0}]}, "structure": {"cell": {"a": 2.965, "c": 15.108}, "sites": [["Ti", "1a", 0, 0, 0], ["Ti", "2g", 0, 0, 0.1937], ["Ti", "2g", 0, 0, 0.3873], ["V", "1d", 0.5, 0.5, 0.5], ["Fe", "2h", 0.5, 0.5, 0.0969], ["Fe", "2h", 0.5, 0.5, 0.2909]], "relaxed_in": "r²SCAN", "starting_structure": "a calculated one from the Alexandria database"}, "ground_state": {"method": "r²SCAN", "program": "dft", "energy_above_hull_meV_per_atom": 12}, "notes_on_the_results": {"notes": ["By their coarse meshes of k-points, the list's energies can be several meV off.", "Spins are opposed in all of the V–V pairs at 2.97 Å and in none at 4.19 Å. The spins form alternating (111) layers, 2.1 Å apart.", "This is the lowest state found from 17 collinear starts. The list's distances and energies, per V, are from rougher runs with fewer k-points, on the structure relaxed from parallel spins. With the two compared states relaxed and with the full k-points, this state lies 182 meV per V below the state without moments. The order that is lowest in the list has no final run to set against this one, so the pattern of the opposed spins is in doubt."]}}